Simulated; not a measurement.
{"formula": "Mg6FeGa2", "space_group": "P-62m", "property": "magnetic ground state among collinear orders", "method": {"name": "r²SCAN", "program": "dft", "known_error": "On metals of V to Ni other than oxides and halides in our tests, it told rightly whether a magnet has a net moment or is an antiferromagnet in 82 of 96, made strong magnets' net moments 14% too large on average, and gave moments to 13 of 22 that have no magnetic order. Its competing phases and elements may have used any of our builds. Put on one zero, their energies agreed within 0.13 meV per atom in nine of ten, but about one magnetic run in fifty ended in another state."}, "notes": ["The moments are spins alone, and a site's is that within a sphere whose radius is about 0.4 of its atom's shortest bond.", "A label such as Mg2 counts that element's sites, in the structure's order.", "r²SCAN puts the magnetic metals Cr, Fe and Co too low in energy beside many of their compounds, so one that has been made can seem unstable, most of all where that element is among its competing phases.", "Plain r²SCAN's moments in the antiferromagnetic metals that we tested were about right where the measured ones are large, but 1 to 2 μB too high where those are about 2 μB or less. Plain r²SCAN also gives moments, small or large, to many metals that have no magnetic order."], "caution": "Some of these results are doubtful; see the notes after them.", "structure": {"cell": {"a": 7.979, "c": 3.096}, "sites": [["Mg", "3f", 0.3677, 0, 0], ["Mg", "3g", 0.7145, 0, 0.5], ["Fe", "1a", 0, 0, 0], ["Ga", "2d", "1/3", "2/3", 0.5]], "relaxed_in": "r²SCAN", "starting_structure": "a calculated one from the Alexandria database"}, "values": {"magnetic_order": "antiferromagnetic", "kind_of_order_is_decided_in_this_method": true, "net_moment_μB_per_formula_unit": 0.0, "site_moments_μB": {"Mg2": [0.03, -0.03], "Fe": [2.84, -2.84]}, "list_of_orders_from_another_structure_or_filling": [{"order": "the ground state's order (spins opposed in none of the Fe–Fe pairs at 3.08 Å and 2/3 at 7.97 Å)", "energy_meV_per_magnetic_atom": -57}, {"order": "parallel spins", "energy_meV_per_magnetic_atom": 0}, {"order": "spins opposed in half of the Fe–Fe pairs at 3.08 Å and 2/3 at 7.97 Å", "energy_meV_per_magnetic_atom": 8.6}, {"order": "spins opposed in half of the Fe–Fe pairs at 3.08 Å and none at 7.97 Å", "energy_meV_per_magnetic_atom": 51}, {"order": "spins opposed in all of the Fe–Fe pairs at 3.08 Å and 2/3 at 7.97 Å", "energy_meV_per_magnetic_atom": 83}]}, "ground_state": {"method": "r²SCAN", "program": "dft", "energy_above_hull_meV_per_atom": 111}, "notes_on_the_results": {"notes": ["By their coarse meshes of k-points, the list's energies can be several meV off.", "The runs in the list of orders had another structure, spin state or filling of the orbitals than the ground state, so their energies don't measure the coupling of its spins.", "Spins are parallel out to 6.19 Å, and opposed in 2/3 of the Fe–Fe pairs at 7.98 Å and in 2/3 at 8.56 Å. The spins form alternating (100) layers, 6.9 Å apart.", "This is the lowest state found from seven collinear starts. The list's distances and energies, per Fe, are from rougher runs with fewer k-points, on the structure to which parallel spins first relaxed. With the two compared states relaxed and with the full k-points, this state lies 23 meV per Fe below parallel spins. The list leaves out further states, from +85 up.", "Parallel spins gain 34 meV per Fe by a distortion that changes the crystal's symmetry, to which an opposed order led, and the comparison allows for that.", "In its magnetic order, a distortion shifts atoms by up to 0.02 Å, which is averaged out in the structure that is given."]}}